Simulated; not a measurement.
{"material": "amorphous Zr₀.₉La₀.₁O₁.₉₅ on SiGe", "family": "amorphous insulators on silicon, germanium and other cubic channels", "design": {"channel": "SiGe", "host": "Zr", "guest": "La", "share": 0.1, "nitrogen": 0}, "what": "one periodic stack of amorphous Zr₀.₉La₀.₁O₁.₉₅ and SiGe(001), with two interfaces", "formula": "La4Zr35Ge44O92Si44", "method": "A stack is periodic, with two abrupt interfaces on SiGe(001), and has no native oxide, interlayer, hydrogen or fixed charge. The insulator has just enough extra anions to take the electrons of the faces' cut bonds. The channel is an unstrained, ordered cell of eight atoms, and not a random alloy. The insulator was melted and quenched between the faces by the learned potential PET-MAD, with every mass set to 25 u, under restraints that keep the channel whole, its back bonds free of anions, the anions apart and the film unpolarised. Then r²SCAN relaxed it for up to about eight steps at one k-point, with the channel's inner planes held, and lined up the two sides by the potentials at their atoms. The insulator's edges are medians over 6 cells of the glass alone, which PET-MAD quenched and r²SCAN relaxed. They are from PBE0 with 1/ε∞ of exact exchange, in one snapshot of PET-MAD's zero-point and 300 K vibrations. The channel's edges are HSE06's at r²SCAN's lattice, with the valence edge raised as spin–orbit coupling raises r²SCAN's. The code is our DFT code, but for the channel's lattice and spin–orbit shift and the glass's ε∞, which are VASP's.", "check_against_measurements": {"summary": "This method failed its check, against internal photoemission from one group on 12 channels and photoemission from seven groups on silicon. Between channels, a change in the insulator's conduction edge over the channel's valence edge was 0.68 eV off (root mean square), where 0.5 was allowed and predicting no change gives 0.70. A change of insulator was 0.69 eV off for electrons, against 0.64, and 0.87 for holes, against 0.92. Without silica, both were about twice as far off as predicting no change. Against internal photoemission, the conduction edges of insulators other than silica lay 0.5 eV too low on silicon, on average, and 0.5 eV too high on germanium. Barriers for holes were 0.7 eV too high on average, and Al₂O₃'s and HfO₂'s on silicon 0.9 to 2.3 eV too high. Nine of the alloy channels weren't compared, SiGe among them. The channel's gap, which the barrier for electrons subtracts, is unchecked, as are the density, the permittivity and the bonds.", "properties": {}}, "caveats": ["The potential feels no long-range field, and it sets where the ions near the interface end up, and so the interface's dipole. Melting eight pairs again in r²SCAN moved their mean barriers by up to 0.7 eV, and the standard errors leave that out.", "A stack has a gap if r²SCAN gives it over 0.3 eV at its one k-point. The others are averaged in, and the mean is unsound if they are the majority.", "By our own rule, a cell is partly crystallised if its cations' strongest Bragg peak is over half a perfect crystal's. Glassy ones have 0.15 to 0.4 of it, and some lie between.", "The hybrid's gaps of these glasses can miss those of real films by about 2 eV either way. Silica's is 9.9 eV against a measured 8.9 (Afanas'ev and Stesmans, 2000)."], "this_stack": {"electron_barrier_ev": 1.482, "hole_barrier_ev": 3.201, "r2scan_gap_at_one_k_point_ev": 1.035}, "mean_of_all_stacks": {"electron_barrier_ev": 1.502, "hole_barrier_ev": 3.181, "percent_with_a_gap": 100.0}, "partly_crystallised": false, "strongest_bragg_peak_of_the_cations": 0.214, "mean_atom_of_the_channel_faces": {"bonds_to_insulator_anions": 2.0, "bonds_to_insulator_cations": 0.0, "bonds_along_the_face": 0.0, "share_with_under_four_bonds": 0.0}, "largest_force_left_ev_angstrom": 0.107, "quench_ps": 14.1, "structure_from_learned_potential": {"lattice_angstrom": [[11.106, 0.0, 0.0], [0.0, 11.106, 0.0], [0.0, 0.0, 30.886]], "sites_fractional": [["Si", 0.9734, 0.9698, 0.4541], ["Ge", 0.2664, 0.2789, 0.4518], ["Si", 0.0169, 0.5226, 0.4572], ["Ge", 0.2206, 0.7348, 0.4503], ["Si", 0.5253, 0.0157, 0.4452], ["Ge", 0.7208, 0.2333, 0.4522], ["Si", 0.4824, 0.4778, 0.4475], ["Ge", 0.7545, 0.7659, 0.4505], ["Si", 0.1177, 0.3849, 0.4081], ["Ge", 0.3765, 0.1269, 0.4067], ["Si", 0.1116, 0.8761, 0.4054], ["Ge", 0.3776, 0.6258, 0.4062], ["Si", 0.6155, 0.3706, 0.4031], ["Ge", 0.8806, 0.1253, 0.4101], ["Si", 0.6267, 0.8792, 0.4011], ["Ge", 0.8766, 0.6208, 0.4087], ["Si", 0.0028, 0.2514, 0.363], ["Ge", 0.2448, 0.0008, 0.362], ["Si", 0.9981, 0.7455, 0.3606], ["Ge", 0.2455, 0.5025, 0.3607], ["Si", 0.4984, 0.2462, 0.3588], ["Ge", 0.7542, 0.0062, 0.3597], ["Si", 0.5019, 0.7505, 0.3602], ["Ge", 0.7471, 0.4994, 0.3616], ["Si", 0.1223, 0.125, 0.3146], ["Ge", 0.3778, 0.375, 0.3146], ["Si", 0.1223, 0.625, 0.3146], ["Ge", 0.3778, 0.875, 0.3146], ["Si", 0.6223, 0.125, 0.3146], ["Ge", 0.8778, 0.375, 0.3146], ["Si", 0.6223, 0.625, 0.3146], ["Ge", 0.8778, 0.875, 0.3146], ["Si", 0.0027, 0.0, 0.2697], ["Ge", 0.2472, 0.25, 0.2697], ["Si", 0.0027, 0.5, 0.2697], ["Ge", 0.2472, 0.75, 0.2697], ["Si", 0.5027, 0.0, 0.2697], ["Ge", 0.7472, 0.25, 0.2697], ["Si", 0.5027, 0.5, 0.2697], ["Ge", 0.7472, 0.75, 0.2697], ["Si", 0.1223, 0.375, 0.2247], ["Ge", 0.3778, 0.125, 0.2247], ["Si", 0.1223, 0.875, 0.2247], ["Ge", 0.3778, 0.625, 0.2247], ["Si", 0.6223, 0.375, 0.2247], ["Ge", 0.8778, 0.125, 0.2247], ["Si", 0.6223, 0.875, 0.2247], ["Ge", 0.8778, 0.625, 0.2247], ["Si", 0.0027, 0.25, 0.1798], ["Ge", 0.2472, 0.0, 0.1798], ["Si", 0.0027, 0.75, 0.1798], ["Ge", 0.2472, 0.5, 0.1798], ["Si", 0.5027, 0.25, 0.1798], ["Ge", 0.7472, 0.0, 0.1798], ["Si", 0.5027, 0.75, 0.1798], ["Ge", 0.7472, 0.5, 0.1798], ["Si", 0.1223, 0.125, 0.1348], ["Ge", 0.3778, 0.375, 0.1348], ["Si", 0.1223, 0.625, 0.1348], ["Ge", 0.3778, 0.875, 0.1348], ["Si", 0.6223, 0.125, 0.1348], ["Ge", 0.8778, 0.375, 0.1348], ["Si", 0.6223, 0.625, 0.1348], ["Ge", 0.8778, 0.875, 0.1348], ["Si", 0.0127, 0.9943, 0.0901], ["Ge", 0.249, 0.2421, 0.0904], ["Si", 0.0039, 0.501, 0.0899], ["Ge", 0.2522, 0.7435, 0.0877], ["Si", 0.5066, 0.9973, 0.0898], ["Ge", 0.7525, 0.2456, 0.0883], ["Si", 0.513, 0.4991, 0.0887], ["Ge", 0.7518, 0.7402, 0.0869], ["Si", 0.1246, 0.3723, 0.0488], ["Ge", 0.3813, 0.1188, 0.0449], ["Si", 0.1267, 0.8692, 0.042], ["Ge", 0.3965, 0.6277, 0.0431], ["Si", 0.6355, 0.3766, 0.0418], ["Ge", 0.9001, 0.127, 0.0465], ["Si", 0.6259, 0.8732, 0.0446], ["Ge", 0.8878, 0.6149, 0.0384], ["Si", 0.0069, 0.2627, 0.9993], ["Ge", 0.2754, 0.9729, 0.9959], ["Si", 0.989, 0.7658, 0.9957], ["Ge", 0.2789, 0.4713, 0.0082], ["Si", 0.4867, 0.2669, 0.0056], ["Ge", 0.7812, 0.9841, 0.0061], ["Si", 0.4963, 0.7718, 0.9952], ["Ge", 0.7903, 0.4604, 0.9871], ["O", 0.5079, 0.5991, 0.6505], ["Zr", 0.6446, 0.939, 0.6944], ["Zr", 0.1759, 0.2659, 0.5666], ["O", 0.243, 0.796, 0.5047], ["Zr", 0.1225, 0.7773, 0.5601], ["Zr", 0.2671, 0.3375, 0.8372], ["O", 0.7037, 0.1389, 0.6858], ["O", 0.9909, 0.1326, 0.7749], ["O", 0.0612, 0.901, 0.7817], ["La", 0.5754, 0.0514, 0.8254], ["Zr", 0.4797, 0.2859, 0.9067], ["O", 0.0434, 0.6391, 0.6887], ["O", 0.5954, 0.8404, 0.7942], ["O", 0.3383, 0.2808, 0.5984], ["O", 0.4632, 0.3882, 0.7438], ["O", 0.8235, 0.9183, 0.7114], ["O", 0.3151, 0.4431, 0.6636], ["O", 0.7019, 0.7293, 0.5017], ["O", 0.506, 0.4591, 0.9125], ["Zr", 0.14, 0.1322, 0.906], ["Zr", 0.4277, 0.833, 0.7673], ["O", 0.3819, 0.3585, 0.9879], ["Zr", 0.3957, 0.8749, 0.5354], ["Zr", 0.1151, 0.0273, 0.6464], ["O", 0.333, 0.7034, 0.9074], ["O", 0.4155, 0.0321, 0.5627], ["O", 0.103, 0.6485, 0.7704], ["O", 0.3111, 0.8867, 0.7141], ["O", 0.3295, 0.0001, 0.7843], ["O", 0.0915, 0.3778, 0.6157], ["Zr", 0.7094, 0.6963, 0.8085], ["O", 0.2585, 0.6804, 0.6655], ["O", 0.8923, 0.3357, 0.718], ["O", 0.8665, 0.6647, 0.8577], ["Zr", 0.2646, 0.6241, 0.8136], ["O", 0.1043, 0.4235, 0.702], ["Zr", 0.4943, 0.6275, 0.8953], ["O", 0.574, 0.2459, 0.6144], ["O", 0.7593, 0.5273, 0.5619], ["O", 0.3273, 0.6827, 0.7533], ["Zr", 0.9611, 0.0666, 0.5596], ["O", 0.025, 0.0084, 0.5012], ["O", 0.1228, 0.1754, 0.6828], ["O", 0.428, 0.221, 0.6888], ["La", 0.4265, 0.7883, 0.6413], ["O", 0.7612, 0.1001, 0.7855], ["O", 0.4956, 0.4946, 0.5725], ["Zr", 0.5505, 0.448, 0.7993], ["O", 0.5679, 0.7198, 0.9535], ["O", 0.2653, 0.8362, 0.587], ["O", 0.1096, 0.6302, 0.4733], ["O", 0.7564, 0.297, 0.5036], ["O", 0.9277, 0.4388, 0.7956], ["O", 0.3413, 0.7927, 0.8259], ["O", 0.4466, 0.5751, 0.8305], ["Zr", 0.3129, 0.8804, 0.8852], ["Zr", 0.1576, 0.0616, 0.7999], ["O", 0.1782, 0.9894, 0.8596], ["Zr", 0.8588, 0.2702, 0.7869], ["O", 0.6983, 0.7763, 0.658], ["O", 0.145, 0.0974, 0.5844], ["O", 0.254, 0.4432, 0.7812], ["O", 0.8198, 0.5783, 0.6901], ["La", 0.9012, 0.7656, 0.6537], ["Zr", 0.178, 0.7531, 0.7172], ["O", 0.6183, 0.5958, 0.7596], ["O", 0.2126, 0.52, 0.9607], ["O", 0.8663, 0.6625, 0.7695], ["Zr", 0.8831, 0.9801, 0.7681], ["O", 0.0745, 0.8823, 0.6826], ["O", 0.2303, 0.9933, 0.9403], ["O", 0.6213, 0.4174, 0.6759], ["O", 0.7473, 0.0334, 0.9533], ["Zr", 0.7407, 0.1697, 0.6212], ["O", 0.6171, 0.1137, 0.4666], ["Zr", 0.789, 0.14, 0.9002], ["O", 0.4483, 0.3156, 0.8337], ["Zr", 0.6406, 0.619, 0.6937], ["Zr", 0.9888, 0.2861, 0.6638], ["O", 0.9635, 0.4651, 0.501], ["Zr", 0.9888, 0.74, 0.8129], ["Zr", 0.6117, 0.6117, 0.5406], ["O", 0.5035, 0.7579, 0.5637], ["O", 0.1295, 0.7068, 0.8543], ["Zr", 0.4765, 0.4198, 0.6269], ["O", 0.8921, 0.3321, 0.9769], ["O", 0.9896, 0.2447, 0.5492], ["O", 0.0086, 0.8938, 0.589], ["O", 0.6206, 0.2037, 0.8794], ["O", 0.8716, 0.8709, 0.4654], ["O", 0.7862, 0.0707, 0.5702], ["O", 0.0396, 0.7208, 0.9494], ["Zr", 0.1376, 0.597, 0.9115], ["O", 0.678, 0.3201, 0.7707], ["O", 0.01, 0.4836, 0.8967], ["Zr", 0.9468, 0.5206, 0.735], ["O", 0.2376, 0.4948, 0.8644], ["O", 0.3793, 0.3882, 0.4653], ["O", 0.3016, 0.0377, 0.6532], ["O", 0.4593, 0.9261, 0.4786], ["O", 0.5364, 0.7911, 0.711], ["O", 0.219, 0.2545, 0.5055], ["Zr", 0.3529, 0.0707, 0.7195], ["Zr", 0.6005, 0.278, 0.7124], ["O", 0.7395, 0.9961, 0.8701], ["O", 0.0997, 0.2039, 0.9658], ["O", 0.5554, 0.5407, 0.4855], ["O", 0.4549, 0.9699, 0.8793], ["O", 0.691, 0.5139, 0.8346], ["O", 0.5428, 0.2094, 0.9623], ["O", 0.257, 0.1988, 0.7564], ["O", 0.9658, 0.1021, 0.9], ["O", 0.3011, 0.2466, 0.8982], ["O", 0.8384, 0.3173, 0.6146], ["O", 0.7677, 0.4932, 0.9313], ["O", 0.551, 0.9918, 0.6425], ["La", 0.7675, 0.8247, 0.9099], ["O", 0.6298, 0.7281, 0.8698], ["Zr", 0.8557, 0.3838, 0.5452], ["Zr", 0.8482, 0.4727, 0.8715], ["Zr", 0.1567, 0.534, 0.6486], ["O", 0.5227, 0.0258, 0.7379], ["O", 0.8396, 0.2879, 0.8544], ["O", 0.1384, 0.2098, 0.8399], ["O", 0.8739, 0.8559, 0.9843], ["Zr", 0.2887, 0.3591, 0.724], ["O", 0.8405, 0.8559, 0.8129], ["Zr", 0.4297, 0.1252, 0.6157], ["O", 0.9425, 0.1125, 0.6355], ["O", 0.0875, 0.638, 0.5959], ["O", 0.3902, 0.8648, 0.9802]]}, "structure_after_r2scan": {"lattice_angstrom": [[11.106, 0.0, 0.0], [0.0, 11.106, 0.0], [0.0, 0.0, 30.886]], "sites_fractional": [["Si", 0.9713, 0.9693, 0.4537], ["Ge", 0.266, 0.2814, 0.4506], ["Si", 0.0148, 0.5216, 0.4543], ["Ge", 0.2176, 0.7352, 0.4491], ["Si", 0.5231, 0.0177, 0.4438], ["Ge", 0.7176, 0.2337, 0.4515], ["Si", 0.4804, 0.4791, 0.446], ["Ge", 0.7505, 0.7682, 0.4492], ["Si", 0.1179, 0.3835, 0.4073], ["Ge", 0.3736, 0.1289, 0.4065], ["Si", 0.1101, 0.8761, 0.4051], ["Ge", 0.3764, 0.6298, 0.4065], ["Si", 0.6144, 0.3704, 0.4028], ["Ge", 0.8796, 0.128, 0.4109], ["Si", 0.6243, 0.8802, 0.4006], ["Ge", 0.8718, 0.6223, 0.4083], ["Si", 0.002, 0.251, 0.3623], ["Ge", 0.2445, 0.9999, 0.3614], ["Si", 0.9963, 0.7452, 0.3601], ["Ge", 0.2461, 0.503, 0.3604], ["Si", 0.4975, 0.2461, 0.3584], ["Ge", 0.7545, 0.0062, 0.3596], ["Si", 0.5011, 0.7512, 0.3596], ["Ge", 0.7462, 0.4979, 0.3608], ["Si", 0.1223, 0.125, 0.3146], ["Ge", 0.3778, 0.375, 0.3146], ["Si", 0.1223, 0.625, 0.3146], ["Ge", 0.3778, 0.875, 0.3146], ["Si", 0.6223, 0.125, 0.3146], ["Ge", 0.8778, 0.375, 0.3146], ["Si", 0.6223, 0.625, 0.3146], ["Ge", 0.8778, 0.875, 0.3146], ["Si", 0.0027, 0.0, 0.2697], ["Ge", 0.2472, 0.25, 0.2697], ["Si", 0.0027, 0.5, 0.2697], ["Ge", 0.2472, 0.75, 0.2697], ["Si", 0.5027, 0.0, 0.2697], ["Ge", 0.7472, 0.25, 0.2697], ["Si", 0.5027, 0.5, 0.2697], ["Ge", 0.7472, 0.75, 0.2697], ["Si", 0.1223, 0.375, 0.2247], ["Ge", 0.3778, 0.125, 0.2247], ["Si", 0.1223, 0.875, 0.2247], ["Ge", 0.3778, 0.625, 0.2247], ["Si", 0.6223, 0.375, 0.2247], ["Ge", 0.8778, 0.125, 0.2247], ["Si", 0.6223, 0.875, 0.2247], ["Ge", 0.8778, 0.625, 0.2247], ["Si", 0.0027, 0.25, 0.1798], ["Ge", 0.2472, 0.0, 0.1798], ["Si", 0.0027, 0.75, 0.1798], ["Ge", 0.2472, 0.5, 0.1798], ["Si", 0.5027, 0.25, 0.1798], ["Ge", 0.7472, 0.0, 0.1798], ["Si", 0.5027, 0.75, 0.1798], ["Ge", 0.7472, 0.5, 0.1798], ["Si", 0.1223, 0.125, 0.1348], ["Ge", 0.3778, 0.375, 0.1348], ["Si", 0.1223, 0.625, 0.1348], ["Ge", 0.3778, 0.875, 0.1348], ["Si", 0.6223, 0.125, 0.1348], ["Ge", 0.8778, 0.375, 0.1348], ["Si", 0.6223, 0.625, 0.1348], ["Ge", 0.8778, 0.875, 0.1348], ["Si", 0.0105, 0.9958, 0.0902], ["Ge", 0.2488, 0.2423, 0.0905], ["Si", 0.0026, 0.5018, 0.09], ["Ge", 0.2516, 0.7445, 0.0879], ["Si", 0.5046, 0.9982, 0.0896], ["Ge", 0.7516, 0.2466, 0.0885], ["Si", 0.5111, 0.501, 0.0885], ["Ge", 0.7508, 0.7411, 0.087], ["Si", 0.1238, 0.3733, 0.0491], ["Ge", 0.3795, 0.1199, 0.0438], ["Si", 0.1246, 0.8699, 0.0422], ["Ge", 0.3931, 0.6286, 0.042], ["Si", 0.6325, 0.3762, 0.0418], ["Ge", 0.897, 0.1273, 0.0458], ["Si", 0.6245, 0.8735, 0.0442], ["Ge", 0.8858, 0.6166, 0.0383], ["Si", 0.0043, 0.2655, 0.0002], ["Ge", 0.2714, 0.9738, 0.9963], ["Si", 0.9867, 0.7678, 0.9961], ["Ge", 0.274, 0.4727, 0.0074], ["Si", 0.4837, 0.2696, 0.0048], ["Ge", 0.7786, 0.9843, 0.0057], ["Si", 0.4928, 0.7744, 0.9951], ["Ge", 0.786, 0.4611, 0.9882], ["O", 0.5026, 0.6055, 0.6484], ["Zr", 0.6375, 0.9447, 0.6942], ["Zr", 0.1715, 0.2713, 0.565], ["O", 0.2376, 0.797, 0.5038], ["Zr", 0.1153, 0.7875, 0.5591], ["Zr", 0.2593, 0.3399, 0.8351], ["O", 0.6972, 0.1445, 0.6849], ["O", 0.9836, 0.1373, 0.7755], ["O", 0.0541, 0.9053, 0.7816], ["La", 0.569, 0.0561, 0.8248], ["Zr", 0.4727, 0.2896, 0.9056], ["O", 0.0361, 0.6455, 0.6878], ["O", 0.5875, 0.8447, 0.7931], ["O", 0.3334, 0.2844, 0.5973], ["O", 0.4546, 0.3919, 0.7427], ["O", 0.8165, 0.9243, 0.711], ["O", 0.309, 0.4503, 0.662], ["O", 0.6968, 0.7342, 0.5008], ["O", 0.4994, 0.4626, 0.9114], ["Zr", 0.1343, 0.1367, 0.9062], ["Zr", 0.4184, 0.8374, 0.7672], ["O", 0.378, 0.3604, 0.9875], ["Zr", 0.3913, 0.8788, 0.5337], ["Zr", 0.111, 0.0339, 0.6454], ["O", 0.3243, 0.7051, 0.9067], ["O", 0.4132, 0.0337, 0.5628], ["O", 0.0944, 0.653, 0.7698], ["O", 0.3017, 0.8941, 0.7151], ["O", 0.3249, 0.0065, 0.785], ["O", 0.088, 0.3861, 0.6139], ["Zr", 0.7017, 0.701, 0.8078], ["O", 0.251, 0.6899, 0.6647], ["O", 0.8892, 0.3405, 0.7171], ["O", 0.8571, 0.6693, 0.8577], ["Zr", 0.2555, 0.6278, 0.8128], ["O", 0.0988, 0.4311, 0.7003], ["Zr", 0.4866, 0.6307, 0.8946], ["O", 0.569, 0.2509, 0.6143], ["O", 0.7538, 0.5305, 0.5598], ["O", 0.3188, 0.6883, 0.7525], ["Zr", 0.9557, 0.0709, 0.5593], ["O", 0.0203, 0.0009, 0.5025], ["O", 0.1237, 0.1852, 0.6812], ["O", 0.4188, 0.2257, 0.6878], ["La", 0.4209, 0.7958, 0.6392], ["O", 0.7539, 0.1044, 0.7847], ["O", 0.4884, 0.4979, 0.5709], ["Zr", 0.543, 0.4526, 0.798], ["O", 0.5621, 0.7234, 0.9524], ["O", 0.2592, 0.8437, 0.5855], ["O", 0.1104, 0.6261, 0.4703], ["O", 0.7521, 0.2969, 0.5034], ["O", 0.9205, 0.4433, 0.7946], ["O", 0.3324, 0.7962, 0.8255], ["O", 0.4387, 0.5792, 0.8296], ["Zr", 0.3059, 0.8836, 0.8856], ["Zr", 0.1505, 0.0653, 0.8002], ["O", 0.172, 0.9933, 0.8598], ["Zr", 0.8517, 0.2751, 0.7865], ["O", 0.6918, 0.7836, 0.6571], ["O", 0.1408, 0.1026, 0.5833], ["O", 0.2461, 0.4471, 0.7795], ["O", 0.812, 0.5853, 0.69], ["La", 0.896, 0.7745, 0.6534], ["Zr", 0.1698, 0.7601, 0.7168], ["O", 0.61, 0.6012, 0.7585], ["O", 0.2075, 0.5157, 0.959], ["O", 0.8583, 0.6653, 0.7694], ["Zr", 0.8765, 0.9848, 0.7678], ["O", 0.068, 0.8903, 0.6825], ["O", 0.2259, 0.9964, 0.9406], ["O", 0.6137, 0.4231, 0.6752], ["O", 0.7428, 0.0334, 0.9527], ["Zr", 0.7379, 0.1792, 0.6212], ["O", 0.6156, 0.1134, 0.4661], ["Zr", 0.7819, 0.1434, 0.9003], ["O", 0.4412, 0.32, 0.8326], ["Zr", 0.6326, 0.6259, 0.6927], ["Zr", 0.9871, 0.2941, 0.6628], ["O", 0.9598, 0.4659, 0.4985], ["Zr", 0.9803, 0.743, 0.8126], ["Zr", 0.6068, 0.6154, 0.5389], ["O", 0.4967, 0.7609, 0.5622], ["O", 0.1211, 0.7093, 0.8539], ["Zr", 0.4702, 0.4249, 0.6254], ["O", 0.889, 0.3352, 0.9783], ["O", 0.9856, 0.2477, 0.548], ["O", 0.0035, 0.9025, 0.5912], ["O", 0.6136, 0.2058, 0.8782], ["O", 0.8674, 0.8724, 0.4638], ["O", 0.7818, 0.0756, 0.5714], ["O", 0.0408, 0.7222, 0.9504], ["Zr", 0.1324, 0.5985, 0.911], ["O", 0.67, 0.3244, 0.7695], ["O", 0.0016, 0.4884, 0.8956], ["Zr", 0.9395, 0.5258, 0.7343], ["O", 0.2297, 0.4968, 0.8624], ["O", 0.3774, 0.3908, 0.4647], ["O", 0.2971, 0.04, 0.6526], ["O", 0.4561, 0.9286, 0.4774], ["O", 0.5278, 0.7965, 0.7099], ["O", 0.2171, 0.255, 0.5044], ["Zr", 0.3455, 0.0761, 0.7197], ["Zr", 0.592, 0.2832, 0.7115], ["O", 0.7352, 0.9997, 0.8695], ["O", 0.0961, 0.2087, 0.9657], ["O", 0.5553, 0.54, 0.4843], ["O", 0.4502, 0.9687, 0.879], ["O", 0.6833, 0.5182, 0.8336], ["O", 0.5391, 0.2149, 0.9608], ["O", 0.2493, 0.2036, 0.7567], ["O", 0.9594, 0.11, 0.8999], ["O", 0.295, 0.2485, 0.8966], ["O", 0.836, 0.3257, 0.6136], ["O", 0.7615, 0.4908, 0.9319], ["O", 0.5437, 0.9957, 0.6425], ["La", 0.756, 0.8285, 0.9103], ["O", 0.6213, 0.7312, 0.8689], ["Zr", 0.8524, 0.3879, 0.5432], ["Zr", 0.8392, 0.4761, 0.8717], ["Zr", 0.1511, 0.5427, 0.6473], ["O", 0.5151, 0.0323, 0.7373], ["O", 0.831, 0.2927, 0.8536], ["O", 0.1302, 0.2133, 0.8398], ["O", 0.8721, 0.8575, 0.9833], ["Zr", 0.2798, 0.3625, 0.7221], ["O", 0.8321, 0.8588, 0.8116], ["Zr", 0.4241, 0.1299, 0.6151], ["O", 0.9403, 0.1214, 0.6353], ["O", 0.0825, 0.6478, 0.5949], ["O", 0.386, 0.8663, 0.9799]]}, "definitions": "The barrier for holes is the channel's valence edge less the insulator's, and that for electrons is the insulator's conduction edge less the channel's. By our own rule, the glass's valence edge passes over one filled level for every 20 anions, which in oxides usually puts it 0.2 to 0.7 eV under the highest, and with nitrogen can put it further. Its conduction edge passes over up to as many empty levels that are spread over fewer than ten atoms.", "run_times": ["r²SCAN and HSE06 on the channel's crystal in our DFT code (8 atoms): 40 s on 16 vCPUs (AMD EPYC).", "melt, quench and vibrations of the glass with PET-MAD, 6 runs (103 atoms): 1,222 to 3,414 s each on 4 vCPUs (AMD EPYC, Intel Xeon).", "r²SCAN relaxation of the glass in our DFT code, 6 runs (103 atoms): 112 to 885 s each on 16 vCPUs (AMD EPYC, Intel Xeon).", "levels of the glass in our DFT code, once with HSE06 and twice with dielectric-dependent PBE0, 6 runs (103 atoms): 249 to 346 s each on 16 vCPUs (AMD EPYC, Intel Xeon).", "melt and quench of the insulator on the channel with PET-MAD, 10 runs (219 atoms): 599 to 1,039 s each on 16 vCPUs (AMD EPYC, Intel Xeon).", "r²SCAN relaxation of the stack in our DFT code, 10 runs (219 atoms): 155 to 654 s each on 16 vCPUs (Intel Xeon)."]}